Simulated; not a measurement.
{"formula": "BaLaCu2O5", "space_group": "P4/mmm", "property": "plasma frequency and Fermi velocity", "method": {"name": "r²SCAN", "program": "The DFT code and BoltzTraP2 26.3.1", "known_error": "In our tests on 28 metals, its plasma frequencies missed the measured ones by 13% in the median and were mostly too high, most of all in the magnets Fe and FeSn, at 1.7 and 2.6 times the measured."}, "notes": ["BoltzTraP2 interpolated the bands from 210 irreducible k-points. The sums over the Fermi surface are at 300 K, without spin–orbit coupling. The plasma frequency is Drude's, unscreened. All electrons are taken to have one mean free path λ, which isn't calculated. Correlations that make electrons heavier are left out.", "These are the figures of the magnetic order that is given, and can change much with that order.", "The remaining notes are on the crystal's structure and ground state.", "Without a U, r²SCAN can turn an insulating oxide or halide with moments into a metal.", "r²SCAN can give a metal moments that are too large, or that the real one lacks, and can choose the wrong order."], "caution": "Some of these results are doubtful; see the notes after them.", "structure": {"cell": {"a": 3.928, "c": 7.685}, "sites": [["Ba", "1a", 0, 0, 0], ["La", "1b", 0, 0, 0.5], ["Cu", "2h", 0.5, 0.5, 0.2573], ["O", "1c", 0.5, 0.5, 0], ["O", "4i", 0, 0.5, 0.2966]], "relaxed_in": "r²SCAN", "starting_structure": "a calculated one from the Alexandria database"}, "values": {"plasma_frequency_eV": 0.58, "rms_fermi_velocity_1e5_m_per_s": 1.66, "resistivity_times_mean_free_path_1e-16_ohm_m2": 258, "lowest_plasma_frequency_eV": 0.19, "highest_plasma_frequency_eV": 0.7, "resistivity_times_mean_free_path_along_best_axis_1e-16_ohm_m2": 181, "resistivity_times_mean_free_path_along_worst_axis_1e-16_ohm_m2": null}, "ground_state": {"method": "r²SCAN", "program": "dft", "energy_above_hull_meV_per_atom": 20, "magnetic_order": "antiferromagnetic"}, "notes_on_the_results": {"notes": ["The plasma frequency is 0.70 eV in the ab plane and 0.19 along c, with a root mean square of 0.58. On their own k-mesh, these sums have 0.062 states per eV and atom at the Fermi level.", "The resistivity times λ is 181 × 10⁻¹⁶ Ω m² in the ab plane and 1900 along c, with a harmonic mean of 258. A product of over 999 isn't given as a value, since it is only rough, and the k-mesh's noise can make it far too low.", "A plasma frequency under 0.2 eV may be mostly the k-mesh's noise.", "In this method it has few carriers, whose number rests on a slight overlap of the bands, so these figures are only rough."]}, "run_times": {"this_property": ["r²SCAN single point with band energies, 5 runs (18 atoms, 400 k-points, spin-polarised): from 23 s (bands at 38 k-points) to 50 s (bands at 320 k-points) on 16 vCPUs (AMD EPYC), summing to 3.0 min.", "BoltzTraP2, band interpolation and Boltzmann transport, 3 runs (18 atoms, 10 bands): from 3 s (38 irreducible k-points) to 3 s (210 irreducible k-points) on 4 vCPUs (Intel Xeon), summing to 9 s.", "Together these used 49 vCPU-minutes."]}}